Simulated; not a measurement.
{"formula": "HfP2O7", "space_group": "P2_1/c", "property": "effective masses", "method": {"name": "r²SCAN without spin–orbit coupling or phonons, as the bare bands' conductivity masses, averaged over each edge's carriers at 300 K", "program": "The DFT code and BoltzTraP2 26.3.1", "known_error": "We have no test on bands as narrow as its holes', whose masses depend strongly on the functional, and whose real carriers often hop as small polarons, while in our tests the electrons' masses of 12 semiconductors were 8% off HSE06's."}, "notes": ["A carrier's mass is the harmonic mean over directions.", "The distance to the next band is the least at one k-point, among the states within 0.1 eV of the edge.", "Coordinates of k are in the reciprocal axes of the conventional cell.", "The remaining notes are on the crystal's structure and ground state.", "The gap in r²SCAN is typically 20 to 30% too narrow, by our tests."], "caution": "The crystal's structure or ground state is in some doubt; see the notes after the results.", "values": {"electron_mass_mₑ": 1.7, "electron_masses_by_direction_mₑ": {"at 10° from a": 1.1, "at 10° from the normal to the ab plane": 2.2, "along b": 2.6}, "electron_density_of_states_mass_mₑ": 1.6, "effective_density_of_conduction_states_at_300_K_per_cm3": 5.3e+19, "conduction_bottom_at": "Γ", "distance_to_the_next_conduction_band_eV": 0.01, "hole_mass_mₑ": 4.3, "hole_masses_by_direction_mₑ": {"at 4° from a": 2.2, "at 4° from the normal to the ab plane": 6.1, "along b": 13}, "hole_density_of_states_mass_mₑ": 6.1, "effective_density_of_valence_states_at_300_K_per_cm3": 3.8e+20, "valence_top_at": "zone-boundary point k = (0, 0.5, 0)", "distance_to_the_next_valence_band_eV": 0.0}, "structure": {"cell": {"a": 5.36, "b": 12.884, "c": 10.101, "beta": 122.06}, "sites": [["Hf", "4e", 0.1001, 0.1485, 0.3408], ["P", "4e", 0.3165, 0.6896, 0.5678], ["P", "4e", 0.4262, 0.0267, 0.6949], ["O", "4e", 0.1145, 0.6763, 0.3936], ["O", "4e", 0.1771, 0.7457, 0.1367], ["O", "4e", 0.1775, 0.525, 0.1996], ["O", "4e", 0.3187, 0.1147, 0.5778], ["O", "4e", 0.3585, 0.575, 0.6359], ["O", "4e", 0.3874, 0.0511, 0.3268], ["O", "4e", 0.3827, 0.2296, 0.8867]], "relaxed_in": "r²SCAN", "starting_structure": "a calculated one from the Materials Project"}, "ground_state": {"method": "r²SCAN", "program": "dft", "energy_above_hull_meV_per_atom": 0, "magnetic_order": "none"}, "notes_on_the_results": {"notes": ["The valence band comes within 0.02 eV of its top at Γ too.", "Two bands meet at the valence top, to within 5 meV.", "The remaining notes are on the crystal's structure and ground state.", "Learned potentials relaxed some other structures of this formula and put them higher, and DFT didn't calculate them, so one may still be lower."]}, "run_times": {"this_property": ["r²SCAN single point with band energies, 7 runs (40 atoms, 24 k-points): from 10 s (bands at 1 k-point) to 77 s (bands at 320 k-points) on 16 vCPUs (AMD EPYC), summing to 4.9 min.", "BoltzTraP2, band interpolation and Boltzmann transport (40 atoms, 17 bands, 260 irreducible k-points): 21 s on 4 vCPUs (AMD EPYC).", "Together these used 80 vCPU-minutes."]}}